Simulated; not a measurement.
{"formula": "Tm2V2O7", "space_group": "Fd-3m", "property": "surface energy and band edges", "of": {"face": "(3 1 1)", "terminations": ["O, with 2 Tm (out of Tm3V) at 1.12 Å, 2 O at 1.37 Å, O at 1.87 Å, half a plane of O at 2.11 Å and O at 2.24 Å beneath it as cut", "half a plane of O, with TmV (out of Tm3V) at 0.99 Å, 2 O at 1.24 Å, O at 1.75 Å, 2 O at 1.98 Å and TmV3O2 at 2.48 Å beneath it as cut"]}, "method": {"name": "r²SCAN+U (U = 1 eV on V) on a slab", "program": "our DFT code"}, "notes": ["The cut isn't flat, but goes round some atoms.", "The cut breaks 17.2 Tm–O (2.14 to 2.41 Å) and 8.6 V–O (1.93 Å) bonds per nm², for the two new faces together.", "The slab's two sides differ, so its energy and stress are their means, and any pair of numbers is in the order of the terminations.", "In the slab, the orbitals that have a U started from the crystal's own filling. The free atoms were slightly shaken. The outer ions' other fillings weren't searched, and one may lie lower.", "The slab is bare and stoichiometric. A learned potential (PET-OMat) chose its cut and starting positions, from which r²SCAN+U relaxed it, with its middle held.", "The remaining notes are on the crystal's structure and ground state.", "Tm is calculated as trivalent, with its 4f electrons held in the core, so their moment and levels are left out. Its PAW file is pslibrary's, regenerated with an added f projector that was set by agreement with VASP.", "Tm's empty 4f level may really lie below the conduction band, and narrow the gap.", "r²SCAN+U can choose the wrong magnetic order, or give one to a crystal that really has none.", "A U can give moments to a compound with one d electron that really has none, as it does the metal SrVO₃, and VO₂, whose ions really pair."], "caution": "Some of these results are doubtful; see the notes after them.", "values": {"mean_surface_energy_J_per_m2": null, "ionisation_energy_eV": null, "electron_affinity_eV": null}, "structure": {"origin_choice": 2, "cell": {"a": 9.903}, "sites": [["Tm", "16c", 0, 0, 0], ["V", "16d", 0.5, 0.5, 0.5], ["O", "8a", 0.125, 0.125, 0.125], ["O", "48f", 0.4176, 0.125, 0.125]], "relaxed_in": "r²SCAN+U (U = 1 eV on V)", "starting_structure": "a calculated one from the Materials Project", "slab": {"atoms": 88, "thickness_A": 11.9, "surface_cell": {"a": 7.0, "b": 12.13, "gamma": 106.8}}}, "ground_state": {"method": "r²SCAN+U", "program": "our DFT code", "energy_above_hull_meV_per_atom": 33, "magnetic_order_without_4f_moments": "ferromagnetic"}, "notes_on_the_results": {"notes": ["Those differ slightly, which adds to the error of any difference between the runs, and can by itself fail a check.", "The slab, or the cell that it's set against, may not have kept the crystal's state of spins and orbitals, since the slab has under a quarter of that cell's gap. So its figures are unreliable, and none is given as a value.", "The remaining notes are on the crystal's structure and ground state.", "Learned potentials relaxed some other structures of this formula and put them higher, and DFT didn't calculate them, so one may still be lower."], "on_the_method": {"known_error": "None applies, since it gives no value."}}, "run_times": {"this_property": ["The learned potential PET-OMat, first guess at the structure, which DFT may not use (22 atoms): 6 s on 4 vCPUs (AMD EPYC).", "The learned potential PET-OMat, screening and relaxations of candidate slabs, 6 runs: from 10 s (at most 96 atoms) to 14 min (at most 200 atoms, 4 faces) on 16 vCPUs, summing to 25 min.", "Our DFT code, r²SCAN+U single point, 12 runs (spin-polarised): from 71 s (44 atoms, 72 k-points) to 22 min (176 atoms, 8 k-points, cell with vacuum) on 16 vCPUs, summing to 1.9 h.", "Our DFT code, r²SCAN+U single point, 3 runs (spin-polarised, cell with vacuum): from 34 min (132 atoms, 40 k-points) to 92 min (176 atoms, 32 k-points) on 32 vCPUs, summing to 2.8 h.", "Our DFT code, r²SCAN+U single point, 3 runs (22 atoms, spin-polarised): from 48 s (120 k-points) to 84 s (144 k-points) on 4 vCPUs, summing to 3.1 min.", "Our DFT code, r²SCAN+U single point, with its SCF unconverged, 2 runs (110 atoms, spin-polarised, cell with vacuum): 29 min (12 k-points) and 89 min (48 k-points) on 32 vCPUs (AMD EPYC).", "Our DFT code, r²SCAN+U single point, out of memory (110 atoms, 12 k-points, spin-polarised, cell with vacuum): 10 s on 16 vCPUs (AMD EPYC).", "Our DFT code, r²SCAN+U single point, out of memory, 2 runs (spin-polarised, cell with vacuum): 37 s (110 atoms, 48 k-points) and 2.0 min (176 atoms, 32 k-points) on 32 vCPUs (Intel Xeon).", "Our DFT code, r²SCAN+U single point, 2 runs (110 atoms, spin-polarised, cell with vacuum): 23 min (12 k-points) and 1.7 h (48 k-points) on 32 vCPUs (Intel Xeon).", "Our DFT code, r²SCAN+U relaxation in a fixed cell, 7 runs (spin-polarised): from 64 s (22 atoms, 120 k-points, 6 steps) to 29 min (110 atoms, 24 k-points, cell with vacuum, 6 steps) on 16 vCPUs, summing to 1.7 h.", "Our DFT code, r²SCAN+U single point with band energies, 2 runs (22 atoms, bands at 1 k-point, spin-polarised): 10 s (3×3×3 k-mesh) and 14 s (4×4×4 k-mesh) on 4 vCPUs (AMD EPYC).", "Our DFT code, HSE06 single point with band energies (22 atoms, 3×3×3 k-mesh, bands at 2 k-points, spin-polarised): 95 s on 16 vCPUs (AMD EPYC).", "Together these used 287 vCPU-hours.", "These runs were for 5 cuts of its faces together."]}}